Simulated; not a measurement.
{"material": "amorphous Al₅₈Hf₃₇Ti₅ oxide", "family": "amorphous high-κ oxides", "design": {"base": "Al", "second": "Hf", "second_percent": 37, "third": "Ti", "third_percent": 5, "fourth": null, "fourth_percent": 0, "nitrogen": 0}, "nominal_atomic_percent": {"Al": 21.4, "Hf": 13.65, "O": 63.1, "Ti": 1.85}, "method": "One cell of this glass, which learned potentials quenched from the melt and DFT then relaxed. One cell's values scatter about the glass's. Springs kept the hot anions from pairing. So fast a quench leaves more disorder than a real glass has, and the composition may really crystallise or unmix. VASP then calculated the cells in r²SCAN+rVV10 at one k-point, without spin. A cell counts as relaxed if no force is over 0.15 eV/Å. A learned potential proposes how the ions follow a strain or a field, and directions in which it slides are pinned. That can leave one cell's modulus a fifth too high. The moduli are Voigt's averages, an upper bound. Neighbours are counted within 1.32 times the cation's usual distance to its three nearest anions, and their means are over the cations. The mean bond length averages each kind of bond's median. The formation energy is from the elements' crystals and molecules, whose runs had their own cutoff and k-meshes, with no correction. The electrons' responses are plain r²SCAN's. The spectrum is of independent electrons on a finer mesh, with the empty bands raised by HSE06's shift. Tauc's line is fitted where α is 30,000 to 200,000 per cm, and no gap is given where it ends well below the cells' lowest transitions. The index is at 633 nm, from ε∞ in a finite field, with that spectrum's dispersion.", "check_against_measurements": {"summary": "Against measurements on dense films and bulk glasses of oxides and oxynitrides, this method's mean error, and its root-mean-square error in a change, were: density 1% low and 5% (45 cases); Young's modulus 18% low and 21% (29 cases); index 1% high and 3% (34 cases); dielectric constant κ 3% low and 37% (76 cases); Tauc gap 13% low and 23% (31 cases, and 1 with no value). Over amorphous materials of all sorts, they were 1% high and 2% for 50 bond lengths, and 1% high and 13% for 53 coordination numbers. No formation energy or thermal conductivity was compared.", "properties": {"density": {"bar": "met", "least_change_taken_as_resolved": "12%"}, "Young's modulus": {"bar": "missed, with an error in a change of 21% (23% among films), against a bar of 11% and 64% for predicting no change", "least_change_taken_as_resolved": "26%"}, "refractive index": {"bar": "missed, with an error in a change of 4.1% among films, against a bar of 3.5% and 19% for predicting no change", "least_change_taken_as_resolved": "7%"}, "dielectric constant κ": {"bar": "missed, with an error in a change of 37% (45% among films), against a bar of 15% and 90% for predicting no change", "least_change_taken_as_resolved": "57%"}, "Tauc gap": {"bar": "missed, with an error in a change of 23%, against a bar of 9% and 39% for predicting no change", "least_change_taken_as_resolved": "26%"}, "mean bond length": {"bar": "missed, with an error in a change of 2.7% among films, against a bar of 2% and 22% for predicting no change", "least_change_taken_as_resolved": "4%"}, "mean coordination number": {"bar": "missed, with an error in a change of 13% (15% among films), against a bar of 10% and 69% for predicting no change", "least_change_taken_as_resolved": "17%"}}}, "atoms_in_the_cell": {"Al": 22, "Hf": 14, "O": 65, "Ti": 2}, "density_g_per_cm3": 5.954, "youngs_modulus_gpa": 150.818, "mean_coordination": 5.263, "mean_bond_length_angstrom": 1.947, "formation_energy_ev_per_atom": -3.403, "bulk_modulus_gpa": 124.705, "shear_modulus_gpa": 58.077, "failures": [], "structure_from_the_learned_potential": {"cubic_cell_side_angstrom": 10.579, "positions_angstrom": {"Al": [[2.353, 1.373, 4.425], [5.633, 0.486, 9.279], [6.951, 9.39, 7.005], [3.927, 5.648, 7.99], [6.278, 2.077, 7.006], [6.99, 6.11, 8.339], [9.014, 2.867, 1.941], [2.579, 8.607, 1.488], [9.408, 4.437, 9.614], [2.916, 3.365, 9.939], [7.168, 8.804, 10.163], [3.531, 8.934, 8.026], [3.231, 6.431, 10.541], [9.882, 9.468, 0.274], [10.282, 0.905, 3.435], [1.442, 5.168, 5.496], [5.578, 8.318, 2.319], [0.316, 6.672, 0.835], [9.51, 7.087, 8.754], [7.847, 2.253, 4.86], [7.225, 6.238, 0.612], [8.103, 9.407, 4.493]], "Hf": [[4.226, 3.876, 5.499], [3.912, 1.246, 1.551], [0.38, 1.878, 9.839], [9.245, 6.105, 5.843], [7.174, 0.52, 1.901], [5.572, 7.118, 5.487], [6.173, 3.596, 10.404], [10.555, 8.081, 3.617], [10.539, 9.448, 7.198], [7.008, 5.07, 3.228], [3.884, 5.953, 2.972], [1.545, 3.883, 2.324], [2.831, 8.927, 4.87], [10.129, 2.456, 6.69]], "O": [[0.866, 8.924, 5.382], [3.622, 0.371, 5.243], [3.004, 2.327, 3.088], [6.673, 7.493, 7.229], [7.847, 7.25, 9.584], [4.266, 2.43, 7.066], [10.483, 4.355, 5.952], [2.977, 10.22, 1.098], [5.547, 5.241, 8.914], [5.344, 1.05, 2.92], [7.343, 5.674, 5.123], [8.187, 9.93, 0.409], [9.731, 3.23, 0.341], [9.041, 1.123, 2.144], [9.592, 9.825, 3.647], [2.697, 4.97, 6.725], [5.017, 4.496, 3.726], [3.566, 6.944, 4.704], [10.012, 8.767, 9.201], [4.342, 2.703, 0.129], [5.901, 5.11, 1.243], [1.782, 2.798, 0.565], [6.951, 9.327, 2.821], [0.312, 0.257, 0.259], [1.755, 2.004, 6.001], [6.061, 0.363, 6.559], [0.469, 5.507, 2.078], [7.352, 0.638, 4.262], [6.274, 2.092, 8.825], [4.179, 8.464, 6.451], [1.35, 0.28, 3.624], [5.773, 6.886, 3.377], [6.63, 9.681, 8.765], [6.484, 8.975, 5.241], [10.492, 0.852, 7.964], [3.022, 5.157, 1.351], [10.196, 7.392, 7.165], [9.627, 1.643, 4.932], [5.63, 0.328, 0.457], [3.691, 7.336, 8.872], [6.35, 7.825, 0.763], [0.44, 6.416, 4.775], [1.822, 7.475, 0.305], [8.641, 9.67, 6.435], [4.035, 7.528, 1.472], [2.235, 2.156, 8.79], [5.056, 5.403, 6.502], [8.618, 5.608, 7.816], [7.247, 2.591, 1.131], [10.23, 3.377, 8.52], [7.747, 4.838, 10.036], [6.003, 2.772, 5.345], [2.071, 9.824, 7.45], [1.979, 8.177, 3.071], [8.241, 5.972, 2.002], [3.016, 5.0, 9.409], [8.099, 3.397, 3.474], [8.06, 2.514, 6.666], [2.473, 4.588, 4.131], [0.085, 2.727, 2.86], [4.47, 9.255, 3.553], [4.105, 10.575, 8.55], [10.264, 5.976, 9.922], [10.191, 8.169, 1.472], [8.809, 7.688, 4.595]], "Ti": [[5.509, 0.026, 4.57], [2.926, 1.191, 7.367]]}}, "structure_relaxed_by_dft": {"cubic_cell_side_angstrom": 10.565, "positions_angstrom": {"Al": [[2.356, 1.385, 4.419], [5.631, 0.494, 9.27], [6.935, 9.38, 6.992], [3.915, 5.635, 7.971], [6.257, 2.087, 6.993], [6.966, 6.11, 8.317], [9.019, 2.864, 1.964], [2.564, 8.601, 1.471], [9.403, 4.425, 9.631], [2.911, 3.362, 9.933], [7.153, 8.791, 10.149], [3.532, 8.931, 8.01], [3.239, 6.423, 10.515], [9.868, 9.459, 0.264], [10.284, 0.876, 3.436], [1.434, 5.151, 5.491], [5.566, 8.312, 2.319], [0.322, 6.661, 0.824], [9.493, 7.07, 8.736], [7.839, 2.244, 4.859], [7.21, 6.231, 0.609], [8.098, 9.383, 4.48]], "Hf": [[4.215, 3.869, 5.483], [3.905, 1.254, 1.54], [0.384, 1.87, 9.824], [9.221, 6.082, 5.839], [7.175, 0.522, 1.897], [5.555, 7.111, 5.471], [6.17, 3.594, 10.386], [10.53, 8.025, 3.594], [10.521, 9.425, 7.172], [6.982, 5.052, 3.22], [3.86, 5.961, 2.958], [1.542, 3.88, 2.319], [2.812, 8.932, 4.852], [10.119, 2.443, 6.683]], "O": [[0.853, 8.886, 5.374], [3.622, 0.394, 5.244], [3.004, 2.337, 3.082], [6.658, 7.499, 7.223], [7.831, 7.236, 9.574], [4.283, 2.444, 7.075], [10.465, 4.341, 5.958], [2.974, 10.213, 1.092], [5.539, 5.228, 8.911], [5.332, 1.052, 2.922], [7.316, 5.665, 5.116], [8.174, 9.92, 0.407], [9.756, 3.244, 0.38], [9.043, 1.118, 2.149], [9.59, 9.786, 3.63], [2.697, 4.955, 6.708], [5.001, 4.504, 3.728], [3.547, 6.945, 4.696], [9.99, 8.756, 9.178], [4.343, 2.706, 0.123], [5.88, 5.111, 1.244], [1.797, 2.765, 0.577], [6.944, 9.312, 2.822], [0.322, 0.254, 0.264], [1.761, 2.032, 5.989], [6.057, 0.368, 6.546], [0.487, 5.541, 2.11], [7.347, 0.633, 4.248], [6.279, 2.093, 8.817], [4.173, 8.478, 6.433], [1.372, 0.256, 3.641], [5.755, 6.877, 3.368], [6.623, 9.674, 8.754], [6.475, 8.963, 5.231], [10.491, 0.841, 7.951], [3.009, 5.141, 1.327], [10.181, 7.374, 7.15], [9.616, 1.609, 4.936], [5.618, 0.333, 0.462], [3.69, 7.329, 8.848], [6.339, 7.82, 0.768], [0.432, 6.393, 4.774], [1.824, 7.46, 0.293], [8.629, 9.659, 6.42], [4.022, 7.526, 1.467], [2.231, 2.162, 8.774], [5.048, 5.402, 6.495], [8.591, 5.603, 7.802], [7.246, 2.593, 1.144], [10.18, 3.352, 8.52], [7.746, 4.823, 10.037], [5.992, 2.754, 5.316], [2.077, 9.832, 7.427], [1.971, 8.164, 3.054], [8.231, 5.95, 1.997], [2.999, 4.993, 9.386], [8.106, 3.394, 3.489], [8.044, 2.515, 6.658], [2.462, 4.582, 4.124], [0.102, 2.712, 2.888], [4.468, 9.248, 3.552], [4.102, 0.007, 8.543], [10.252, 5.965, 9.906], [10.172, 8.155, 1.448], [8.79, 7.668, 4.595]], "Ti": [[5.504, 0.038, 4.562], [2.927, 1.192, 7.353]]}}, "run_times": ["melt and quench on the learned potential PET-MAD-S 1.6 (with VASP's single points, to correct its pressure), 6 runs (100 to 103 atoms): 8,754 to 9,205 s each on 4 vCPUs (AMD EPYC).", "r²SCAN+rVV10 relaxation in VASP, 6 runs (100 to 103 atoms): 308 to 784 s each on 16 vCPUs (AMD EPYC).", "r²SCAN response to a field in VASP, 4 runs (103 atoms): 957 to 1,699 s each on 16 vCPUs (AMD EPYC, Intel Xeon).", "r²SCAN+rVV10 force constants in VASP, 4 runs (103 atoms): 577 to 1,059 s each on 16 vCPUs (AMD EPYC).", "r²SCAN+rVV10 elastic constants in VASP, 5 runs (100 to 103 atoms): 884 to 3,649 s each on 16 vCPUs (AMD EPYC, Intel Xeon).", "HSE06 levels in VASP, 4 runs (103 atoms): 166 to 227 s each on 16 vCPUs (AMD EPYC).", "r²SCAN optical spectrum in VASP, 4 runs (103 atoms): 490 to 786 s each on 16 vCPUs (AMD EPYC, Intel Xeon).", "r²SCAN+rVV10 elastic constants in VASP, with no result: 1,316 s on 16 vCPUs (AMD EPYC)."]}